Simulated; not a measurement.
{"film": "amorphous In–Ga oxide (In:Ga = 1:1)", "defect": "an oxygen vacancy", "series": "Oxygen vacancies in amorphous In–Ga oxide (In:Ga = 1:1), from site to site", "method": "Plane-wave PAW DFT in our DFT code, at the one k-point (¼, ¼, ¼) and at the film's own fixed lattice. r²SCAN found the structures, with the middle of a smooth cutoff at 330 eV in the searches and then at 540 eV. HSE06, DD-PBE0 and HISS are single points at those structures, at 510 eV. DD-PBE0 has 1/ε∞ = 0.275 of exact exchange, by the film's calculated ε∞, and HISS is a double range-separated hybrid. An even number of electrons was relaxed without spin, and then tested for a lower magnetic state in r²SCAN, but in the hybrids only at saddles with a narrow gap. \"HSE06, relaxed\" is no single point, but has each structure converged again in HSE06. At each charge DFT relaxed starting structures about the site, and for a full shell that stayed there a learned potential proposed more. The lowest form at the site was taken, which needn't be the lowest in the cell. Where hops were searched, it then settled, step by step, into any lower minimum that it reaches with its electrons kept, either over less than 0.2 eV or, if that minimum is no hop away, by a way no higher than its lowest hop. Values are for the settled form unless they say otherwise. A vacancy lies at that O site of the perfect film which is left over when all O are matched to those by the least movement, so it can move while trapped electrons stay on some of the same metals. An ionised one often settles at another site, and its main level then includes that move. Annealing, which wasn't done, would let an ionised one find lower sites and the glass close up further about it, and so raise its levels. A formation energy has the Fermi level at the conduction edge, counts O from ½O₂ and H from ½H₂ at rest, and has Kumagai and Oba's correction for a charge's images. A level (q/q′) is the Fermi level at which those charges tie. Levels are counted from the same method's conduction edge in the perfect cell, with its atoms at rest, so a negative one is in the gap and a positive one in the band. That edge is at Γ, from a 2×2×2 mesh. Electrons that spread over more than a quarter of the atoms are the band's, and give no value. Atoms' shares and charges, lengths and harmonic wavenumbers are r²SCAN's. A free energy adds the ideal gas and three modes for each atom that comes or goes, and no other change in the film's vibrations or edges. To see whether the glass itself had relaxed, each full shell's form was undone, with any missing O put back in the best of up to 25 holes. A form one hop away wasn't, and may include such a gain. It's the end of one of the lowest few hops, and others may end lower. In, Ga and Zn count as bonded to O within 2.65, 2.35 and 2.5 Å, and to H within 2.45, 2.2 and 2.25. A bond to O is broken or made if it passes that by 0.15 Å on both sides. Coordinates are in Å from the O, the vacant site, the H or the middle of two H.", "film's_making": "The film is modelled by 8 cubic, periodic and stoichiometric cells of 180 atoms, with no surface and no hydrogen of their own. A learned potential cooled each from a melt, at 10 K/ps from 1,900 to 700 K, at no pressure. r²SCAN relaxed the cells to zero pressure, though a cube keeps a shear stress of about 1 GPa, and aged them: it put a vacancy (neutral, and +2) or a proton at each O, or a hydride beside each metal atom, relaxed, undid that and relaxed again, and kept any form that was over 0.04 eV lower with no O–O or metal–metal bond. A wider search can still find lower ones. A sputtered or ALD film isn't made so, and its structure may differ.", "known_errors": "At 34 sites r²SCAN's search was repeated with twice the effort and another seed. Of their 60 forms, 49 kept their energy within 0.05 eV. Seven came out lower, by up to 0.4 eV (about 30% of r²SCAN's gap), and four higher, by up to 0.75. Forms in five compositions were relaxed again in cells eight times as large, in r²SCAN at the lower cutoff and with no new search. Some bare vacancies then gave their electrons to the band, and fell by 0.4 to 1.5 eV (30% of r²SCAN's gap or more), so the small cell can hold forms that a film wouldn't. They were all three neutral ones whose filled level lay within 0.3 eV of the conduction edge, three of 13 from there to 0.7, and seven of nine at +1 within 0.6, but none of 13 deeper forms. With electrons kept at the defect, 39 levels moved by 0.05 eV (root mean square; 4% of that gap), and 81 formation energies by 0.06, but 20 others, in which more than five atoms move over 0.5 Å, by 0.18 (15%). At the same structures, 16 r²SCAN levels differed in VASP by 0.04 eV, and 40 formation energies by 0.07 (root mean squares; 3 and 5% of the gap). From each method's conduction edge, 29 levels lay on average 0.57 eV higher in r²SCAN than in the RPA with G₀W₀'s edge, and 0.40 higher in HSE06 (19 and 14% of G₀W₀'s gap). DD-PBE0's and HISS's differed from the RPA's by 2 and 5% of it (root mean squares), though their gaps are 17% wider. Where the ionised vacancy barely stays at its site, how far it settles depends on the search. ", "lab_check": "We found no measured thermodynamic level or formation energy of this defect in an amorphous film, so those and their trends with composition are unchecked. In crystalline ZnO, each method makes the vacancy deep, with no stable +1 charge, as is observed. Its filled level's depth there was 32% (1.0 eV) less than its absorption peak's energy in HSE06, which misses our bar of 0.8 eV, and 9 to 11% less in DD-PBE0 and HISS. With no bar set, 53 neutral vacancies' filled levels in amorphous InGaZnO₄ were compared with the mean optical depths of states in two sorts of transistor, which were put down to vacancies only by comparison with DFT. On average HSE06's were 17 and 31% too shallow, DD-PBE0's 36 and 13% too deep, and HISS's within 15%. HSE06's gap of amorphous InGaZnO₄ is 21% under measured ones, and DD-PBE0's and HISS's are 8 to 9% over.", "cell": {"atoms": "In36 Ga36 O108", "side_Å": 13.16, "film's_density_g/cm³": 6.02}, "site": "cell 8, site 73 (In2Ga), an O that was chosen at random, apart from its cell's others", "that_O_in_the_perfect_film": {"its_metals_(and_how_many_O_each_has)": "Ga at 1.83 Å (4 O), In at 2.11 Å (5 O), In at 2.16 Å (6 O)", "Bader_charge_e": -1.28, "electron's_potential_energy_over_the_mean_at_O_eV": -0.16, "atoms_within_3.5_Å_xyz": "O 0.00 0.00 0.00; Ga 0.37 -0.23 1.77; In 1.20 -1.13 -1.33; In -2.04 -0.36 -0.62; O -0.98 -1.35 -2.23; O -2.68 0.56 1.14; O 1.37 -2.63 0.20; O 2.24 -0.24 2.06; O -0.55 0.84 2.96; O -1.85 -2.53 0.17; O -1.97 1.63 -1.94; O 0.08 -1.74 2.77; O 3.01 -0.02 -1.41; O 2.39 2.33 0.42; O -0.22 3.31 0.84"}, "cell's_gap_eV": {"r²SCAN": 1.48, "HSE06": 2.55, "DD-PBE0": 3.5, "HISS": 3.57, "HSE06, relaxed": 2.63}, "calculated_static_permittivity_in_the_correction": 12.9, "charges": [{"charge": "+2", "starting_structures": "29, of which 12 went to another place or bonding", "has_settled_at_another_O_site": {"its_metals_(and_how_many_O_each_has)": "In at 2.15 Å (6 O), In at 2.15 Å (5 O), In at 2.29 Å (5 O)", "Bader_charge_e": -1.3, "electron's_potential_energy_over_the_mean_at_O_eV": 0.43}, "from_the_chosen_site_Å": 2.97, "film's_change": {"furthest_move": "O by 3.17 Å", "move_over_0.5_Å": "13 O, 3 In and 5 Ga", "bonds_broken": "6 In–O and 7 Ga–O", "bonds_made": "8 In–O and 4 Ga–O"}, "atoms_within_3.5_Å_xyz": "O -1.20 -0.95 -0.46; In 1.84 1.32 0.41; O 1.45 -0.10 1.89; In 0.21 -2.45 -0.03; In -2.15 -0.77 1.44; O -1.31 0.88 2.31; O 0.96 -1.94 -1.86; O -0.73 -2.31 1.80; Ga -1.13 2.48 1.44; O 2.80 0.28 -1.27; O -1.53 2.74 -0.32; O 1.27 2.67 -1.17; In -0.50 2.28 -2.20; O 0.73 2.58 1.82; O 0.48 0.67 -3.15; In -2.65 -0.76 -1.90; Ga 1.85 -0.55 -2.75", "formation_energy_eV": {"r²SCAN": 2.42, "HSE06": 2.57, "DD-PBE0": 3.39, "HISS": 3.44, "HSE06, relaxed": 2.63}, "of_which_the_images'_correction_in_r²SCAN_eV": 0.34, "formation_energy_at_the_chosen_site,_before_it_settles_eV": {"r²SCAN": 4.54, "HSE06": 4.72, "DD-PBE0": 5.58, "HISS": 5.98, "HSE06, relaxed": 4.8}}, {"charge": "+1", "starting_structures": "5, of which 2 gave electrons to the conduction band", "trapped_electrons": {"of_the_highest_filled_level": "In with 4 O has 31% (and gains 0.43 e), In with 5 O has 6% (and gains 0.11 e)", "closest_of_those_metals": "In–In at 3.55 Å, against 3.40 in the perfect film"}, "film's_change": {"furthest_move": "Ga by 1.53 Å", "move_over_0.5_Å": "1 Ga, 1 O and 1 In", "bonds_made": "2 Ga–O"}, "trapped_electrons'_Kohn–Sham_level_eV": {"r²SCAN": -0.36, "HSE06": -0.74, "DD-PBE0": -1.54, "HISS": -1.16, "HSE06, relaxed": -0.88}, "formation_energy_eV": {"r²SCAN": 4.55, "HSE06": 4.61, "DD-PBE0": 5.1, "HISS": 5.58, "HSE06, relaxed": 4.65}, "of_which_the_images'_correction_in_r²SCAN_eV": 0.1}, {"charge": "0", "starting_structures": "26", "trapped_electrons": {"of_the_highest_filled_level": "Ga with 3 O has 24% (and gains 0.73 e), In with 4 O has 14% (and gains 0.41 e)", "closest_of_those_metals": "Ga–In at 2.95 Å, against 3.33 in the perfect film"}, "film's_change": {"furthest_move": "Ga by 0.24 Å"}, "atoms_within_3.5_Å_xyz": "Ga 0.36 -0.29 1.55; In 1.17 -1.11 -1.16; In -2.13 -0.40 -0.63; O -1.00 -1.31 -2.17; O -2.67 0.54 1.11; O -0.50 0.82 2.82; O 2.24 -0.28 2.08; O 1.41 -2.75 0.24; O -1.86 -2.54 0.19; O -1.96 1.61 -1.91; O 0.07 -1.71 2.72; O 3.02 -0.03 -1.38; O 2.38 2.31 0.44; O -0.21 3.28 0.80", "trapped_electrons'_Kohn–Sham_level_eV": {"r²SCAN": -1.2, "HSE06": -1.79, "DD-PBE0": -2.64, "HISS": -2.38, "HSE06, relaxed": -1.78}, "formation_energy_eV": {"r²SCAN": 4.1, "HSE06": 3.93, "DD-PBE0": 3.99, "HISS": 4.42, "HSE06, relaxed": 3.93}, "a_lower_form_one_hop_away": {"hop": "the vacancy moves", "barrier_in_r²SCAN_eV": 1.62, "formation_energy_eV": {"r²SCAN": 3.27, "HSE06": 3.09, "DD-PBE0": 3.14, "HISS": 3.49, "HSE06, relaxed": 3.09}}}], "level_(+2/0)_from_the_conduction_edge_eV": {"r²SCAN": 0.84, "HSE06": 0.68, "DD-PBE0": 0.3, "HISS": 0.49, "HSE06, relaxed": 0.65}, "that_level_with_the_lower_forms_one_hop_away_eV": {"r²SCAN": 0.43, "HSE06": 0.26, "DD-PBE0": -0.12, "HISS": 0.02, "HSE06, relaxed": 0.23}, "stable_charge_at_the_conduction_edge,_before_any_hop": {"r²SCAN": "+2", "HSE06": "+2", "DD-PBE0": "+2", "HISS": "+2", "HSE06, relaxed": "+2"}, "those_methods_agree_on_it": true, "levels_with_every_charge_at_the_chosen_site_eV": {"(+2/0)": {"r²SCAN": -0.22, "HSE06": -0.4, "DD-PBE0": -0.8, "HISS": -0.78, "HSE06, relaxed": -0.43}, "(+2/+1)": {"r²SCAN": 0.01, "HSE06": -0.11, "DD-PBE0": -0.49, "HISS": -0.4, "HSE06, relaxed": -0.15}, "(+1/0)": {"r²SCAN": -0.45, "HSE06": -0.69, "DD-PBE0": -1.11, "HISS": -1.16, "HSE06, relaxed": -0.72}}, "correlation_energy_U_there,_the_second_electron's_level_less_the_first's_eV": {"r²SCAN": -0.46, "HSE06": -0.58, "DD-PBE0": -0.62, "HISS": -0.77, "HSE06, relaxed": -0.58}, "notes": ["At charge +2, it settled further once its search was pooled with another in this cell.", "At charge +2, a plain relaxation, as the O left it, took the vacancy to another site, and lower than its form at the chosen site settled, so it settled from there instead.", "At charge +1, in r²SCAN, the highest filled level lies over the conduction edge or within 0.6 eV of it, so in a larger cell the band may take its electrons.", "In DD-PBE0, the other charge is the stable one after that hop."], "note_on_the_runs": "A run of rough relaxations has up to four, with the time of all and the steps of the longest.", "run_times": ["rough r²SCAN relaxations of a search, in our DFT code, 20 runs (179 to 180 atoms): 45 to 652 s each on 8 vCPUs (AMD EPYC, Intel Xeon).", "relaxations with a learned potential, and not DFT, 2 runs (179 atoms): 8 s each on one shared H100.", "rough r²SCAN relaxations of a search, in our DFT code, 24 runs (179 to 180 atoms): 272 to 2,828 s each on 4 vCPUs (AMD EPYC, AMD EPYC 9755, Intel Xeon).", "r²SCAN relaxation and single point, in our DFT code, 5 runs (179 to 180 atoms): 321 to 739 s each on 8 vCPUs (AMD EPYC, AMD EPYC 9755, Intel Xeon).", "single points in HSE06, DD-PBE0, HISS, with the search for lower states, in our DFT code (179 atoms): 39 s on one H100.", "HSE06 relaxation and single point, in our DFT code (179 atoms): 24 s on one H100.", "single points in HSE06, DD-PBE0, HISS, with the search for lower states, in our DFT code, 4 runs (179 to 180 atoms): 46 to 141 s each on one H200.", "HSE06 relaxation and single point, in our DFT code, 4 runs (179 to 180 atoms): 25 to 72 s each on one H200.", "the molecule O₂ in each method, in our DFT code (2 atoms): 256 s on 8 vCPUs (AMD EPYC).", "r²SCAN force constants by finite differences, in our DFT code (180 atoms): 312 s on 8 vCPUs (AMD EPYC).", "r²SCAN relaxation and single point, in our DFT code (180 atoms): 12 s on one H200.", "single points in r²SCAN, HSE06, DD-PBE0, HISS, with the search for lower states, in our DFT code (180 atoms): 130 s on one H200.", "single points in HSE06, with the search for lower states, in our DFT code (180 atoms): 44 s on one H200."]}